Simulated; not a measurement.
{"formula": "LaAu2O4", "space_group": "I4_1/a", "property": "refractive index and optical absorption", "method": {"name": "r²SCAN by independent particles, moved to HSE06's gap, without excitons, local fields, phonons or spin–orbit coupling", "program": "dft", "known_error": "We have no test on magnets, and in our tests on 54 other crystals with direct gaps over 1.2 eV, it missed the refractive index measured below the gap by 3% on average."}, "notes": ["Spin–orbit coupling, which is left out, narrows the band gap by an estimated 0.07 eV, and may move the onsets by as much.", "The onsets share the error of HSE06's gap. We have no test on such magnets, and in our tests on 44 magnetic insulators of 3d metals HSE06 missed the measured gap by 0.7 eV on average.", "Coordinates of k are in the reciprocal axes of the conventional cell.", "The remaining notes are on the crystal's structure and ground state.", "r²SCAN can choose the wrong magnetic order, or give one to a crystal that really has none."], "caution": "Some of these results are doubtful; see the notes after them.", "structure": {"origin_choice": 2, "cell": {"a": 6.181, "c": 10.34}, "sites": [["La", "4a", 0, 0.25, 0.125], ["Au", "8d", 0, 0, 0.5], ["O", "16f", 0.1539, 0.0516, 0.3233]], "relaxed_in": "r²SCAN", "starting_structure": "a calculated one from the Alexandria database"}, "values": {"refractive_index_at_long_wavelengths": 2.51, "electronic_permittivity": 6.29, "refractive_index_at_589_nm": 2.63, "refractive_index_at_589_nm_by_polarisation": {"across c": 2.49, "along c": 2.93}, "birefringence_at_long_wavelengths": 0.159, "birefringence_at_589_nm": 0.761, "abbe_number": null, "onset_of_direct_absorption_at_1_per_μm_eV": 1.91, "onset_above_band_gap_eV": 0.05, "onset_of_direct_absorption_at_10_per_μm_eV": 2.04, "direct_absorption_at_589_nm_per_μm": 12, "efficiency_of_an_ideal_solar_cell_0.5_μm_thick_by_direct_absorption_percent": 22.6}, "ground_state": {"method": "r²SCAN", "program": "dft", "energy_above_hull_meV_per_atom": 56, "magnetic_order": "antiferromagnetic"}, "notes_on_the_results": {"notes": ["Every transition is moved up by 1.16 eV, which makes the least direct gap 1.91 eV, as in HSE06. The band gap in HSE06 is 1.87 eV, and without phonons nothing is absorbed between the two.", "The transition across r²SCAN's least direct gap, at a point near k = (0.33, 0, 0.52), is weak: its Kane energy 2|p|²/m is 0.02 eV, as a mean over polarisations (0.02 across c and 0.01 along c). No transition at that point up to 3.0 eV higher has a mean Kane energy of 1 eV.", "The polarisations' onsets lie close together: their spread, from where one reaches 1 per μm to where all do, is 0.06 eV.", "Up to 9 eV, the mean ε₂, smoothed by 0.1 eV, has peaks of 2.2 at 2.1 eV, 2.2 at 2.5 eV, 7.5 at 5.1 eV and 7.0 at 7.0 eV.", "Light of 589 nm lies above the direct gap, so the index there is the real part of a complex one, which we haven't tested and which can change fast with the wavelength. The mean index doesn't rise from 656 nm to 486, where it is 2.92 and 2.44, so it has no Abbe number.", "Sunlight (AM1.5G) offers 17.8 mA/cm² above the band gap of 1.87 eV, of which a film 500 nm thick on a mirror, with no reflection at its front, absorbs 15.7. With only the radiative loss of a perfect absorber with that gap, a film's efficiency would be 22.6%. That is as uncertain as the absorption near the edge.", "The shift exceeds the gap that it corrects, so the strength of the absorption near the edge is uncertain. Where that absorption is strong, the index is uncertain too, even at long wavelengths. In a magnet one shift for all transitions is crude, and those within an ion's own shell, which colour many such crystals, are missing. Its magnetic order, with its orbitals, has less symmetry than the given structure, and so adds to any difference between polarisations. Domains, or warmth, would average that part out. If p, d or f levels of Au form a band edge, spin–orbit coupling mixes them, which can brighten a weak or forbidden transition, though not one that parity forbids. r²SCAN misplaces the f levels of La, so the transitions from or to them are unreliable.", "The order of its spins splits polarisations that the given structure makes alike, so the spread of the onsets is unsure, and the birefringence may owe something to that order.", "The remaining notes are on the crystal's structure and ground state.", "In its magnetic order, a distortion strains the crystal by up to 2.1% and shifts atoms by up to 0.08 Å, which is averaged out in the structure that is given.", "Without a U, the gap in r²SCAN of a compound with moments on an open d shell can be several times too narrow."]}, "run_times": {"this_property": ["HSE06 single point with band energies (14 atoms, 32 k-points, bands at 7 k-points, spin-polarised): 67 s on 16 vCPUs (Intel Xeon).", "r²SCAN single point with independent-particle optics (14 atoms, 192 k-points, 96-point k-mesh for the optics, 140 bands, k·p interpolation between the k-points, spin-polarised): 68 s on 16 vCPUs (Intel Xeon).", "r²SCAN single point with independent-particle optics (14 atoms, 192 k-points, 1 k-point for the optics, 43 empty bands, spin-polarised): 54 s on 16 vCPUs (Intel Xeon).", "Together these used 50 vCPU-minutes."]}}